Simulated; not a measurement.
{"material": "amorphous Ta₈₂Zr₁₀Si₈ oxide", "nominal_atomic_percent": {"O": 70.67, "Si": 2.35, "Ta": 24.05, "Zr": 2.93}, "how_its_cells_were_made": "The learned potential PET-MAD-S 1.6 cooled 6 melts of about 100 atoms (starting temperature 4200 to 4500 K) at 92 to 99 K/ps, with its pressure corrected to DFT's, to 45% of their starting temperature, and then to 300 K in a few ps. VASP, in r²SCAN+rVV10 without spin, then relaxed each glass's atoms and volume at 0 K. Springs kept the hot anions from pairing. So fast a quench leaves more disorder than a real glass has, and the composition may really crystallise or unmix.", "cell": "Number 6 of 6. One cell's values scatter about the glass's.", "atoms_in_the_cell": {"O": 72, "Si": 3, "Ta": 24, "Zr": 3}, "structure": {"method": "A learned potential's quench, last relaxed in r²SCAN+rVV10 by our DFT code.", "cubic_cell_side_angstrom": 11.285, "positions_angstrom": {"O": [[10.99, 5.26, 2.14], [2.75, 7.95, 5.65], [1.21, 0.48, 0.32], [2.07, 6.99, 2.89], [8.84, 0.24, 7.58], [4.37, 1.35, 1.71], [4.55, 4.05, 0.51], [3.22, 8.1, 10.48], [6.56, 7.67, 6.64], [8.34, 5.83, 2.15], [6.98, 2.08, 0.29], [9.45, 1.88, 3.04], [4.64, 4.18, 6.67], [0.71, 5.71, 5.23], [7.86, 10.05, 10.61], [9.82, 3.23, 0.79], [5.13, 10.03, 6.12], [3.4, 0.48, 8.27], [0.96, 1.31, 8.74], [0.35, 3.94, 7.47], [4.99, 7.66, 4.44], [8.52, 7.29, 4.67], [4.34, 7.37, 1.56], [5.75, 9.93, 9.06], [6.19, 5.27, 8.67], [0.11, 10.23, 2.57], [1.44, 6.9, 8.84], [10.24, 6.18, 7.27], [6.48, 0.48, 3.18], [1.14, 2.88, 2.36], [2.67, 0.95, 3.71], [9.79, 2.61, 6.6], [9.38, 4.35, 4.0], [0.72, 9.27, 7.42], [11.17, 0.35, 6.29], [9.32, 1.01, 10.5], [3.48, 3.77, 4.16], [4.91, 1.63, 5.03], [10.13, 9.88, 0.24], [10.2, 5.83, 10.43], [1.41, 9.93, 9.96], [8.34, 5.27, 6.05], [0.17, 3.2, 4.57], [2.42, 5.61, 0.42], [7.71, 4.6, 10.82], [4.26, 6.61, 7.39], [7.05, 8.36, 2.66], [8.34, 2.84, 8.84], [4.34, 10.03, 3.35], [6.17, 5.23, 4.38], [3.81, 10.77, 10.65], [2.01, 2.18, 6.06], [6.03, 3.18, 3.01], [2.43, 9.35, 1.36], [9.3, 8.79, 6.63], [10.16, 10.1, 9.09], [3.64, 9.06, 7.89], [6.95, 3.12, 6.0], [3.05, 2.21, 10.6], [5.79, 7.42, 10.3], [8.39, 10.76, 1.92], [8.23, 7.05, 8.66], [5.86, 9.47, 0.88], [1.12, 4.07, 10.0], [9.59, 8.35, 2.24], [9.39, 10.25, 4.26], [7.95, 0.95, 5.36], [8.23, 7.43, 0.12], [11.23, 8.4, 4.38], [3.69, 4.69, 9.05], [6.25, 1.11, 7.73], [0.54, 7.83, 0.64]], "Si": [[9.33, 10.69, 10.34], [10.32, 9.29, 3.37], [4.77, 5.18, 7.93]], "Ta": [[0.48, 2.0, 7.08], [7.96, 5.68, 3.94], [8.41, 7.1, 6.71], [2.86, 4.12, 10.59], [5.22, 8.46, 2.76], [4.71, 8.1, 6.29], [2.41, 7.39, 1.0], [0.75, 10.02, 0.81], [1.97, 8.66, 8.66], [8.37, 0.5, 3.63], [8.0, 1.89, 7.11], [8.52, 2.78, 10.74], [10.25, 10.25, 7.23], [2.02, 2.64, 4.13], [5.54, 2.74, 1.32], [2.37, 0.58, 10.01], [5.01, 11.03, 7.73], [5.4, 3.57, 5.05], [10.63, 3.45, 2.58], [4.88, 9.13, 10.57], [4.61, 0.59, 3.48], [7.25, 6.27, 10.0], [1.41, 7.26, 4.6], [7.98, 9.19, 1.08]], "Zr": [[10.34, 4.56, 5.89], [9.99, 6.56, 0.99], [0.07, 5.48, 8.89]]}}, "density": {"method": "The volume that VASP's r²SCAN+rVV10 gave after the learned potential's quench.", "known_error": "It was 4% from the measured density (root mean square) in 45 oxide glasses and dense films.", "g_per_cm3": 6.76}, "thermal_conductivity": {"method": "Calculated by the harmonic theory of Allen and Feldman, in r²SCAN+rVV10 without spin, by our plane-wave PAW DFT code. That relaxed the cell's atoms again at its volume, to 0.003 eV/Å, and found its force constants by perturbation theory, at 500 eV and Γ. They were interpolated to 4×4×4 wavevectors, with the long-ranged forces of the Born charges. A mode's diffusivity sums its couplings to the others by the heat flux, and we gave that sum's delta function a Gaussian's standard deviation of 1.1 meV, which is four spacings of the lower half of the modes. The modes have Bose–Einstein statistics, and the structure is frozen at every temperature. Anharmonicity, the long free paths of sound waves, any electrons' heat and a film's interfaces are left out.", "known_error": "It usually reads low, and it failed its check on films. For about 55 bulk oxide glasses at room temperature, it gave a median 0.8 of the measured value, and 0.65 to 1.1 for eight in ten. About a quarter of those were measured as diffusivities, which we multiplied by our own heat capacities. For 19 oxide and nitride films the median was 0.8 too, but that range was 0.5 to 1.6, and it predicted the changes between one laboratory's films no better than assuming none. In–Zn and In–Ga–Zn oxides read 0.45 to 0.75, and no oxide of Hf or Zr could be checked. Other temperatures are nearly unchecked, and the cold values can be much lower still, as Si₃N₄'s was at 100 K.", "at_300_k_w_per_m_k": 0.666, "along_x_y_and_z_at_300_k_w_per_m_k": [0.703, 0.634, 0.663], "by_temperature_w_per_m_k": {"100 K": 0.364, "150 K": 0.481, "200 K": 0.562, "250 K": 0.622, "300 K": 0.666, "400 K": 0.726, "500 K": 0.763, "600 K": 0.785}}, "dielectric_response": {"method": "Perturbation theory in r²SCAN+rVV10 by our DFT code, on a shifted 2×2×2 mesh, with the ions' part from the harmonic modes at Γ. One soft mode can dominate that part in a cell.", "known_error": "These weren't themselves checked against measurements. In 356 oxide cells both constants were a median 2% above those of a method in VASP, whose static constant erred by about 25% against measured oxides. That one was 1.6 to 1.8 times too high for five of nine films with much La or Zr, and only 0.4 to 0.6 of the four highest measured constants, those of Nb₂O₅, SrTa₂O₆, LaLuO₃ and a bismuth borate.", "electronic_dielectric_constant": 4.07, "static_dielectric_constant": 17.3, "mean_born_charges_e": {"O": -2.43, "Si": 4.07, "Ta": 6.11, "Zr": 5.35}}, "run_times": ["r²SCAN+rVV10 relaxation, perturbation theory with a field and Allen–Feldman sums in our DFT code (102 atoms): 573 s on 16 vCPUs (AMD EPYC)."]}